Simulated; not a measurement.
{"formula": "Cs2NbSeBr5", "space_group": "I4mm", "property": "electric field gradients and quadrupole couplings", "method": {"name": "r²SCAN+rVV10", "program": "dft", "known_error": "In our tests on 74 crystals, 83 quadrupole couplings of various elements lay typically 10% from the measured ones, and within 25% four times in five, though small ones can be far off."}, "notes": ["The gradients are for atoms at rest. Vzz is the tensor's principal value of largest size. A coupling is the size of eQVzz/h, for the isotope's tabulated quadrupole moment Q (Stone, IAEA, INDC(NDS)-0833, 2021). A site's number counts its element's sites in the structure's order.", "The remaining notes are on the crystal's structure and ground state.", "The gap of a halide in r²SCAN+rVV10 is typically 25 to 35% too narrow, by our tests."], "values": {"sites": {"Cs": {"Vzz_1e21_V_per_m2": -2.61, "asymmetry": 0.18, "isotope": "133Cs", "quadrupole_coupling_size_MHz": 0.216, "highest_NQR_line_MHz": 0.046}, "Nb": {"Vzz_1e21_V_per_m2": -9.35, "asymmetry": 0.0, "isotope": "93Nb", "quadrupole_coupling_size_MHz": 72.3, "highest_NQR_line_MHz": 12.1}, "Se": {"Vzz_1e21_V_per_m2": -14.9, "asymmetry": 0.0}, "Br1": {"Vzz_1e21_V_per_m2": 15.3, "asymmetry": 0.0, "Vzz_axis": "along c (towards a neighbouring Nb)", "isotope": "79Br", "quadrupole_coupling_size_MHz": 114, "highest_NQR_line_MHz": 57.1}, "Br2": {"Vzz_1e21_V_per_m2": 20.5, "asymmetry": 0.44, "Vzz_axis": "towards a neighbouring Nb", "isotope": "79Br", "quadrupole_coupling_size_MHz": 153, "highest_NQR_line_MHz": 78.8}}}, "structure": {"cell": {"a": 7.501, "c": 10.771}, "sites": [["Cs", "4b", 0, 0.5, 0], ["Nb", "2a", 0, 0, 0.2256], ["Se", "2a", 0, 0, 0.01], ["Br", "2a", 0, 0, 0.4842], ["Br", "8c", 0.2419, 0.2419, 0.2512]], "relaxed_in": "r²SCAN+rVV10", "starting_structure": "a calculated one from the Alexandria database"}, "ground_state": {"method": "r²SCAN+rVV10", "program": "dft", "energy_above_hull_meV_per_atom": 0, "magnetic_order": "none"}, "notes_on_the_results": {"notes": ["By Löwdin's projections, Br1's p orbital along the axis of Vzz holds 1.75 electrons, and the two across it 1.84 each on average; Br2's p orbital along the axis of Vzz holds 1.66 electrons, and the two across it 1.81 each on average. These counts move charge from anions to cations, so they compare only between sites with like neighbours, and to about 0.03 electron. In our tests an imbalance of under 0.2 electron followed the gradient poorly."]}, "run_times": {"this_property": ["r²SCAN+rVV10 single point with electric field gradients (9 atoms, 5×5×5 k-mesh): 23 s on 4 vCPUs (Intel Xeon).", "r²SCAN+rVV10 single point (9 atoms, 5×5×5 k-mesh): 25 s on 4 vCPUs (Intel Xeon).", "Together these used 3.2 vCPU-minutes."]}}